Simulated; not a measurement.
{"subject": "Diffusion of one Ag adatom on Rh(100)", "series": ["Adatoms on Rh(100), in which the adatom changes", "Ag adatoms on metals' fcc (100) faces, in which the substrate's metal changes"], "substrate": "The cell has Rh₈₀ and one adatom, in 10.71 × 10.71 Å at 90°, and is 23.1 Å high. It was cut from the fcc crystal (a = 3.788 Å in r²SCAN+rVV10), with close-packed rows along x, and its lowest 32 atoms are held. The clean slab was relaxed in each semilocal method, also from one random shake, which found nothing lower by over 0.02 eV. No other reconstruction was tried, whatever the real face does.", "method": {"r²SCAN+rVV10": "Plane-wave PAW in the DFT code, with a cutoff of 450 eV (the middle of a smooth one), 3 × 3 k-points centred on Γ, Gaussian smearing of 0.15 eV extrapolated to zero, and a dipole correction. Sites and saddles were run without spin, unless a test of each found a lower magnetic state. Each site and saddle is converged to 0.03 eV/Å on DFT's own forces, and each saddle's DFT curvature along its path is negative or nearly zero, unless a doubt says otherwise. Forces had an SCF tolerance of 1e-6 eV an atom, which is looser than the default. Each energy had the default, and the program's search for lower electronic states.", "PBEsol": "Converged in the same way at its own lattice constant (-0.2%), with a cutoff of 420 eV. Its points began at r²SCAN+rVV10's, and it had no search of its own for other sites or paths.", "RPBE": "Converged in the same way at its own lattice constant (+1.7%), with a cutoff of 420 eV. Its points began at r²SCAN+rVV10's, and it had no search of its own for other sites or paths.", "search": "The learned potential PET-MAD-S v1.6.0, corrected to this case's 7 r²SCAN+rVV10 points, proposed the structures. From 5 unlike places it found 1 site and traced 1 path between sites, and 2 exchanges with one surface atom, of which DFT followed the lowest if it came within about 0.6 eV of the hops. Every energy here is DFT's, but which sites a saddle joins, and the stability of each point in other directions, rest on that corrected potential. An exchange that DFT didn't follow can still end far below the adatom's lowest site.", "left_out": "The energies have no zero-point or thermal part, and no spin–orbit coupling. The cell is neutral, and the surface has no defects but those named."}, "known_errors": ["Against 87 measured barriers on flat faces, mostly of metals, r²SCAN+rVV10's median error is 26% (0.08 eV), more often too high than too low, which misses our mark of 20%. Between cases that share an adatom or a substrate and differ by over 0.1 eV, it has the right order in 169 of 186 pairs, with a mean error of 47% of the mean difference. The measurements have errors too, and those of different laboratories sometimes differ severalfold. On the 67 that all three have, the median errors are 25% in r²SCAN+rVV10, 26% in PBEsol and 19% in RPBE.", "Against 26 measured adsorption energies of metal atoms, nearly all on metals, r²SCAN+rVV10's median error is 26% (0.53 eV; always guessing the measured median gives 15%), and it binds too strongly in 21. That misses our mark of 10%.", "A harder search from other starts, begun on another potential, was made for 24 random cases of this sort. It changed none of 31 barriers by over 0.03 eV, and 2 more had a value in only one of the searches. Rearranged structures are only met by chance, and it met one over 0.1 eV below the usual search's lowest in 1 of those cases. In one its lowest site was 1.6 eV (20%) higher.", "In 15 random cases on flat metals, two more layers with a finer k-mesh and more vacuum changed barriers by a mean of 0.01 eV (2% of their mean size) and at most 0.03 eV, and adsorption energies by a mean of 0.04 eV (1% or less of their mean size) and at most 0.14 eV. In 1 case the larger cell gave no barrier. In one more the two cells' lowest sites were unlike structures, 2.8 eV apart.", "In 11 random cases on flat metals, a wider cell changed barriers by a mean of 0.01 eV (3% of their mean size) and at most 0.07 eV, and adsorption energies by a mean of 0.04 eV (1% of their mean size) and at most 0.11 eV. In one more the two cells' lowest sites were unlike structures, 1.1 eV apart."], "meanings": "An adsorption energy is from the clean slab and the free atom, and is negative where the atom binds. A barrier for hopping is the highest saddle on the lowest route that was found from the adatom's lowest site to a copy of it, less that site's energy. A structure counts as rearranged, and not as a site, if an atom of the slab has left its place, or if the adatom lies over 2 Å below where it would touch the slab from above (by covalent radii).", "doubts": ["Some of these results are doubtful; see the notes after them."], "energies_eV": {"barrier for hopping, in the easiest direction": {"r²SCAN+rVV10": 0.48, "PBEsol": 0.506, "RPBE": 0.361}, "adsorption energy": {"r²SCAN+rVV10": -3.245, "PBEsol": -3.153, "RPBE": -2.25}}, "agreement_between_methods": ["The barrier for hopping spans 0.145 eV among these 3 methods, or 32% of their mean size.", "The adsorption energy spans 0.995 eV among these 3 methods, or 35% of their mean size.", "They agree on the sign of each energy that more than one of them gives."], "rates_per_second": {"about": "At 25, 100, 250 and 400 °C, for crossing one copy of that saddle from the site that its barrier counts from, by transition-state theory with no tunnelling or recrossing. Every method takes r²SCAN+rVV10's prefactors, which treat the adatom alone, on a held slab, as a quantum harmonic oscillator. The prefactors haven't been checked against measurements, and an error of 0.1 eV in a barrier changes a rate 49-fold at 25 °C and 5.6-fold at 400 °C.", "hopping, in the easiest direction": {"prefactor": "2.3e12, 2.3e12, 2.3e12, 2.3e12 (from vibrations of 2.4, 2.4 and 3.9 THz at the site, and 2.3 and 4.1 THz across the saddle)", "r²SCAN+rVV10": "1.8e4, 7.6e5, 5.5e7, 5.9e8", "PBEsol": "6.5e3, 3.4e5, 3.1e7, 3.8e8", "RPBE": "1.8e6, 3.1e7, 7.7e8, 4.6e9", "fastest_over_slowest": "2.8e2, 91, 25, 12"}}, "routes_in_r²SCAN+rVV10": {"barrier for hopping, in the easiest direction": "Routes of this height span the whole plane. On the corrected potential one of them has 1 move, of 2.7 Å, and advances by (0.0, 2.7) Å."}, "sites_and_saddles_in_r²SCAN+rVV10": {"lowest site": {"place": "a fourfold hollow", "nearest_neighbours_A": "4 Rh at 2.74", "height_over_the_clean_slab's_outermost_atom_A": 1.95, "most_displaced_atom_of_the_slab": "Rh, by 0.04 Å", "adatom's_Bader_charge_e": 0.1, "adatom's_Hirshfeld_moment_muB": 0.0, "change_in_the_work_function_eV": -0.33, "atoms_around_the_adatom_A": "Ag 0.00 0.00 0.00; Rh 1.36 1.36 -1.94; Rh 1.36 -1.36 -1.94; Rh -1.36 1.36 -1.94; Rh -1.36 -1.36 -1.94; Rh 0.00 0.00 -3.74"}, "saddle of the hop": {"energy_over_the_lowest_site_eV": 0.48, "place": "a bridge", "nearest_neighbours_A": "2 Rh at 2.62", "height_over_the_clean_slab's_outermost_atom_A": 2.2, "most_displaced_atom_of_the_slab": "Rh, by 0.05 Å", "adatom's_Bader_charge_e": 0.13, "adatom's_Hirshfeld_moment_muB": 0.0, "change_in_the_work_function_eV": -0.44, "adatom's_rough_share_of_the_motion_along_the_path": 0.98, "atoms_around_the_adatom_A": "Ag 0.00 0.00 0.00; Rh -1.38 0.00 -2.23; Rh 1.38 0.00 -2.23; Rh -1.34 -2.67 -2.19; Rh -1.34 2.67 -2.19; Rh 1.35 -2.67 -2.19; Rh 1.35 2.67 -2.19"}}, "clean_surface": {"work_function_eV": {"r²SCAN+rVV10": 5.21, "PBEsol": 5.24, "RPBE": 4.9}, "top_layer's_d_band_centre_from_the_Fermi_level_eV": {"r²SCAN+rVV10": {"Rh": -1.83}}}, "free_atom": {"moment_muB": {"r²SCAN+rVV10": 1.0, "PBEsol": 1.0, "RPBE": 1.0}}, "notes_on_the_results": {"doubts": ["For the lowest site, saddle of the hop and clean slab, the program warned in r²SCAN+rVV10 that it couldn't rule out a lower magnetic state."]}, "run_times": ["r²SCAN+rVV10 relaxation of a bulk metal in the DFT code (1 atoms): 9 s on 8 vCPUs (AMD EPYC).", "r²SCAN+rVV10 relaxation of a clean slab (80 atoms): 1,579 s on 16 vCPUs (AMD EPYC).", "search for sites and paths on the learned potential PET-MAD-S v1.6.0 (81 atoms): 120 s on 8 vCPUs (Intel Xeon).", "r²SCAN+rVV10 single points that steer the search in the DFT code (81 atoms): 19 s on one H100.", "search for sites and paths on the learned potential PET-MAD-S v1.6.0, corrected to the DFT points so far, 3 runs (81 atoms): 78 to 274 s each on 8 vCPUs (AMD EPYC).", "r²SCAN+rVV10 points that settle a minimum, and its search for lower states, in the DFT code (81 atoms): 150 s on one H100.", "r²SCAN+rVV10 points that settle a saddle, and its search for lower states, in the DFT code (81 atoms): 153 s on one H100.", "r²SCAN+rVV10 single point of a clean slab, with the search for lower states, in the DFT code (80 atoms): 1,683 s on 16 vCPUs (AMD EPYC).", "r²SCAN+rVV10 states of a free atom in the DFT code (1 atoms): 28 s on 8 vCPUs (AMD EPYC).", "r²SCAN+rVV10 single points for the adatom's vibrations in the DFT code, 2 runs (81 atoms): 30 to 31 s each on one H100.", "PBEsol relaxation of a bulk metal in the DFT code (1 atoms): 8 s on 8 vCPUs (AMD EPYC).", "PBEsol relaxation of a clean slab, 2 runs (80 atoms): 23 to 301 s each on 16 vCPUs (AMD EPYC).", "PBEsol single point of a clean slab, with the search for lower states, in the DFT code (80 atoms): 259 s on 16 vCPUs (AMD EPYC).", "PBEsol states of a free atom in the DFT code (1 atoms): 9 s on 8 vCPUs (AMD EPYC).", "PBEsol points that settle a minimum, and its search for lower states, in the DFT code (81 atoms): 41 s on one H100.", "PBEsol points that settle a saddle, and its search for lower states, in the DFT code (81 atoms): 30 s on one H100.", "RPBE relaxation of a bulk metal in the DFT code (1 atoms): 8 s on 8 vCPUs (AMD EPYC).", "RPBE relaxation of a clean slab, 2 runs (80 atoms): 21 to 274 s each on 16 vCPUs (AMD EPYC).", "RPBE single point of a clean slab, with the search for lower states, in the DFT code (80 atoms): 300 s on 16 vCPUs (AMD EPYC).", "RPBE states of a free atom in the DFT code (1 atoms): 10 s on 8 vCPUs (AMD EPYC).", "RPBE points that settle a minimum, and its search for lower states, in the DFT code (81 atoms): 43 s on one H100.", "RPBE points that settle a saddle, and its search for lower states, in the DFT code (81 atoms): 59 s on one H100."]}